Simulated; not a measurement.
{"formula": "Ba4BiSbO", "space_group": "Cmcm", "property": "effective masses", "method": {"name": "r²SCAN+rVV10 without spin–orbit coupling or phonons, as the bare bands' conductivity masses, averaged over each edge's carriers at 300 K", "program": "The DFT code and BoltzTraP2 26.3.1", "known_error": "Without spin–orbit coupling, masses in compounds of Tl, Pb, Bi, Po or At can be far off, and in our tests on two lead chalcogenides were about four times the measured ones or more."}, "notes": ["A carrier's mass is the harmonic mean over directions.", "The distance to the next band is the least at one k-point, among the states within 0.1 eV of the edge.", "Spin–orbit coupling on its heavy atoms can change the masses markedly.", "Coordinates of k are in the reciprocal axes of the conventional cell.", "The remaining notes are on the crystal's structure and ground state.", "The ground state's two gaps alone don't show whether spin–orbit coupling has inverted the bands.", "Without spin–orbit coupling, the gap in r²SCAN+rVV10 of a compound of Pb, Bi or Po can be far wider than the real one, as it is in PbTe and Bi₂Te₃.", "With spin–orbit coupling a gap in r²SCAN+rVV10 is usually too narrow, unless the bands are inverted, so it needn't be nearer the real one than the gap without."], "caution": "Some of these results are doubtful; see the notes after them.", "values": {"electron_mass_mₑ": 0.24, "electron_masses_by_direction_mₑ": {"along a": 0.18, "along c": 0.18, "along b": 0.85}, "electron_density_of_states_mass_mₑ": 0.29, "effective_density_of_conduction_states_at_300_K_per_cm3": 3.8e+18, "conduction_bottom_at": "zone-boundary point k = (0, 1, 0)", "distance_to_the_next_conduction_band_eV": 0.38, "hole_mass_mₑ": 0.38, "hole_masses_by_direction_mₑ": {"along a": 0.26, "along c": 0.26, "along b": 9.7}, "hole_density_of_states_mass_mₑ": 1.1, "effective_density_of_valence_states_at_300_K_per_cm3": 2.7e+19, "valence_top_at": "zone-boundary point k = (0, 1, 0)", "distance_to_the_next_valence_band_eV": 0.0}, "structure": {"cell": {"a": 7.437, "b": 18.436, "c": 7.442}, "sites": [["Ba", "4c", 0, 0.0743, 0.25], ["Ba", "4c", 0, 0.4157, 0.25], ["Ba", "8d", 0.25, 0.25, 0], ["Bi", "4c", 0, 0.6108, 0.25], ["Sb", "4c", 0, 0.8864, 0.25], ["O", "4c", 0, 0.2603, 0.25]], "relaxed_in": "r²SCAN+rVV10", "starting_structure": "a calculated one from the Alexandria database"}, "ground_state": {"method": "r²SCAN+rVV10", "program": "dft", "energy_above_hull_meV_per_atom": 7, "magnetic_order": "none"}, "notes_on_the_results": {"notes": ["Spin–orbit coupling may invert these bands, which would make these masses false.", "The remaining notes are on the crystal's structure and ground state.", "The crystal lies 7 meV per atom above another structure of this formula, one from OQMD in space group I4mm."]}, "run_times": {"this_property": ["r²SCAN+rVV10 single point with band energies, 6 runs (14 atoms, 72 k-points): from 13 s (bands at 27 k-points) to 49 s (bands at 320 k-points) on 16 vCPUs (AMD EPYC), summing to 3.0 min.", "BoltzTraP2, band interpolation and Boltzmann transport (14 atoms, 5 bands, 554 irreducible k-points): 13 s on 4 vCPUs (AMD EPYC).", "Together these used 49 vCPU-minutes."]}}